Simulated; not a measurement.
{"formula": "Sc2Nb3Ge4", "space_group": "Pnma", "property": "surface energy and work function", "of": {"face": "(1 0 0)", "termination": "3 Ge, with 3 Nb at 0.17 Å beneath it as cut"}, "method": {"name": "r²SCAN on a slab", "program": "dft", "known_error": "In our r²SCAN tests, work functions were 0.2 eV too low on average and up to 0.7 (37 faces of 16 crystals), and five elements' mean surface energies within 21% of measurement; compounds' are untested."}, "notes": ["The surface stress is rough: in our test on one face of a metal, it went from 0.8 to 1.9 N/m with the mesh and the thickness.", "The cut breaks 12.9 Nb–Ge (2.60 to 2.73 Å), 12.9 Sc–Ge (2.76 to 2.95 Å), 8.6 Sc–Nb (3.37 to 3.38 Å), 4.3 Nb–Nb (3.01 Å), 4.3 Sc–Sc (3.56 Å) and 2.2 Ge–Ge (2.56 Å) bonds per nm², for the two new faces together.", "The slab is bare and stoichiometric. A learned potential (PET-OMat) chose its cut and starting positions, from which r²SCAN relaxed it. A reconstruction may have been missed, and no other thickness was tried."], "values": {"surface_energy_J_per_m2": 1.99, "work_function_eV": 3.86, "tensile_surface_stress_averaged_over_directions_N_per_m": 0.2, "outer_atoms_move_out_from_slab_middle_A": {"Ge": {"least": -0.11, "greatest": 0.18}}}, "structure": {"cell": {"a": 6.829, "b": 13.271, "c": 7.006}, "sites": [["Sc", "8d", 0.0066, 0.0947, 0.1772], ["Nb", "4c", 0.1667, 0.25, 0.5111], ["Nb", "8d", 0.157, 0.6261, 0.3282], ["Ge", "4c", 0.0431, 0.25, 0.8884], ["Ge", "4c", 0.3072, 0.25, 0.1469], ["Ge", "8d", 0.1821, 0.0396, 0.5342]], "relaxed_in": "r²SCAN", "starting_structure": "a calculated one from the Materials Project", "slab": {"atoms": 72, "thickness_A": 13.7, "surface_cell": {"a": 7.01, "b": 13.27, "gamma": 90.0}}}, "ground_state": {"method": "r²SCAN", "program": "dft", "energy_above_hull_meV_per_atom": 0, "magnetic_order": "none"}, "notes_on_the_results": {"notes": ["Another cut of this face gives 2.0 J/m²."]}, "run_times": {"this_property": ["The learned potential PET-OMat, first guess at the structure, which DFT may not use (36 atoms): 13 s on 4 vCPUs (AMD EPYC).", "The learned potential PET-OMat, screening and relaxations of candidate slabs, 4 runs (at most 112 atoms): from 48 s (1 face) to 4.0 min (12 faces) on 16 vCPUs, summing to 7.0 min.", "r²SCAN relaxation in a fixed cell, 4 runs (cell with vacuum): from 46 s (36 atoms, 36 k-points, 5 steps) to 1.9 min (72 atoms, 18 k-points, 6 steps) on 16 vCPUs, summing to 5.8 min.", "r²SCAN single point, 7 runs: from 38 s (36 atoms, 64 k-points, cell with vacuum) to 2.0 min (72 atoms, 40 k-points, cell with vacuum) on 16 vCPUs (AMD EPYC), summing to 8.4 min.", "Together these used 5.7 vCPU-hours.", "These runs were for 4 cuts of its faces together."]}}